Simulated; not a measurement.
{"formula": "RbSrF3", "space_group": "P4/mbm", "property": "Bader charges", "method": {"name": "r²SCAN, with Bader's analysis of the density", "program": "our DFT code", "known_error": "In our tests on over 100 crystals, our DFT code's and VASP's mean charges of an element differed by 0.01 e in the median, and by about 0.3 e at most, in perchlorates, where our DFT code's match a calculation with all the electrons."}, "notes": ["A Bader charge is not an oxidation state: in a salt it's usually smaller, and in an alloy it also counts how the atoms share the space.", "Our own script averages the atoms' charges, and gives any maximum of the density on a bond between two like atoms of a non-metal or metalloid to those atoms.", "The remaining notes are on the crystal's structure and ground state.", "The gap of a halide in r²SCAN is typically 25 to 35% too narrow, by our tests."], "structure": {"cell": {"a": 6.504, "c": 4.773}, "sites": [["Rb", "2c", 0, 0.5, 0.5], ["Sr", "2a", 0, 0, 0], ["F", "2b", 0, 0, 0.5], ["F", "4g", 0.1785, 0.6785, 0]], "relaxed_in": "r²SCAN", "starting_structure": "a calculated one from the Alexandria database"}, "values": {"mean_charges_e": {"Rb": 0.91, "Sr": 1.7, "F": -0.87}, "mean_basin_volumes_Å3": {"Rb": 28.0, "Sr": 16.8, "F": 18.7}}, "ground_state": {"method": "r²SCAN", "program": "our DFT code", "energy_above_hull_meV_per_atom": 51, "magnetic_order": "none"}, "notes_on_the_results": {"notes": ["The remaining notes are on the crystal's structure and ground state.", "Another structure of this formula, one from OQMD in space group Pnma, lies 9 meV per atom below the crystal."]}, "run_times": {"this_property": ["Our DFT code, r²SCAN single point with Bader charges (10 atoms, 180 k-points): 17 s on 4 vCPUs (Intel Xeon)."]}}